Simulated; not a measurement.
{"formula": "Pb3(IO3)2Cl4", "space_group": "C2/c", "property": "relaxed structure and formation energy", "method": {"name": "r²SCAN", "program": "dft", "known_error": "On oxides and halides in our tests, it missed measured formation enthalpies by 0.07 eV per atom and volumes by 1% on average. Its competing phases and elements may have used any of our builds. Put on one zero, their energies agreed within 0.13 meV per atom in nine of ten, but about one magnetic run in fifty ended in another state."}, "notes": ["A learned potential took the relaxation's first steps, and DFT finished it. No distortion of lower symmetry was looked for, except any that an order of spins or orbitals brings, so the crystal may be unstable against one.", "The values with spin–orbit coupling rest on a further run, with no atom moved. All the others leave it out. In our tests on four compounds of Pb, formation energies lay 0.12 eV per atom below measured enthalpies on average without the coupling, and 0.03 below with it.", "The hull is built from a list of measured and predicted phases of these elements, in the same method. Most of those were relaxed by a learned potential and then loosely by DFT, which in a few left the potential's cell as it was.", "Without spin–orbit coupling, which lowers free atoms of Tl, Pb, Bi and Po, the cohesive energy is too high.", "A label such as Pb1 counts that element's sites, in the structure's order.", "The formation energy is relative to fcc Pb, solid I₂, Cl₂ molecules and O₂ molecules.", "Our list of phases has no other structure of this formula, so none was compared.", "The gap in r²SCAN is typically 20 to 30% too narrow, by our tests.", "With spin–orbit coupling a gap in r²SCAN is usually too narrow, so it needn't be nearer the real one than the gap without."], "caution": "Some of these results are doubtful; see the notes after them.", "values": {"formation_energy_eV_per_atom": -0.922, "energy_above_hull_meV_per_atom": 0, "cohesive_energy_eV_per_atom": 3.14, "band_gap_eV": 3.69, "gap_is_direct": false, "least_direct_gap_eV": 3.74, "density_g_per_cm3": 6.04, "volume_Å3_per_atom": 20.4, "magnetic_order": "none", "formation_energy_with_spin_orbit_eV_per_atom": -0.844, "band_gap_with_spin_orbit_eV": 3.38, "least_direct_gap_with_spin_orbit_eV": 3.41, "dimensions_of_bonding": 3, "is_polar": false, "nearest_neighbours_Å": {"I–O": 1.82, "Pb–O": 2.5, "Pb–Cl": 2.9}, "neighbours": {"Pb1": "4 O (2 at 2.50 and 2 at 2.71 Å) and 4 Cl (2 at 2.97 and 2 at 3.30 Å) [PbO₄Cl₄ square antiprism; 2 more O at 3.40 Å]", "Pb2": "4 O at 2.54 to 2.83 Å and 4 Cl at 2.90 to 3.09 Å [1 more Cl at 3.55 Å]", "I": "3 O at 1.82 Å [IO₃ trigonal pyramid]", "Cl1": "3 Pb (1 at 2.90, 1 at 3.03 and 1 at 3.30 Å)", "Cl2": "3 Pb (1 at 2.91, 1 at 2.97 and 1 at 3.09 Å)", "O1, O2 and O3": "1 I at 1.82 Å and 2 Pb at 2.50 to 2.83 Å"}, "lowest_mixture_of_other_formulas": [{"formula": "Pb(IO3)2", "space_group": "Pbcn", "share_of_atoms": 0.6, "formation_energy_eV_per_atom": -0.604, "structure_is_from": "the Materials Project"}, {"formula": "PbCl2", "space_group": "Pnma", "share_of_atoms": 0.4, "formation_energy_eV_per_atom": -1.399, "structure_is_from": "the Materials Project"}], "energy_above_that_mixture_meV_per_atom": 0}, "structure": {"cell": {"a": 15.474, "b": 7.454, "c": 12.037, "beta": 118.14}, "sites": [["Pb", "4e", 0, 0.174, 0.25], ["Pb", "8f", 0.1972, 0.1423, 0.6765], ["I", "8f", 0.0529, 0.2827, 0.9722], ["Cl", "8f", 0.1227, 0.4551, 0.7681], ["Cl", "8f", 0.2055, 0.0469, 0.3931], ["O", "8f", 0.0054, 0.0856, 0.6223], ["O", "8f", 0.0393, 0.3166, 0.4765], ["O", "8f", 0.1494, 0.1827, 0.1147]], "relaxed_in": "r²SCAN", "before_relaxation": {"source": "a calculated one from the Materials Project", "space_group": "C2/c", "cell": {"a": 15.725, "b": 7.541, "c": 12.196, "beta": 118.13}, "sites": [["Pb", "4e", 0, 0.168, 0.25], ["Pb", "8f", 0.1993, 0.1437, 0.6753], ["I", "8f", 0.0512, 0.2841, 0.9729], ["Cl", "8f", 0.1248, 0.4507, 0.7708], ["Cl", "8f", 0.2039, 0.0539, 0.3899], ["O", "8f", 0.0053, 0.0867, 0.6215], ["O", "8f", 0.0417, 0.3187, 0.4765], ["O", "8f", 0.1477, 0.1857, 0.1157]]}}, "notes_on_the_results": {"notes": ["Through its 4 Cl and 4 O, Pb1 shares edges with 4 Pb, and corners with 4 Pb and 4 I. Through its 4 Cl and 4 O, Pb2 shares faces with 2 Pb, edges with 2 Pb and 1 I, and corners with 2 Pb and 2 I. Through its 3 O, I shares an edge with 1 Pb, and corners with 4 Pb.", "The relaxed crystal is itself among the listed phases, one from the Materials Project, and the Materials Project or the COD lists a sample in its space group.", "No moments survive from a start with parallel spins.", "The band gap is indirect, from a point near k = (1, 0.23, 0) to the zone-boundary point k = (1, 0, 0). At their nearest, the two edges' k-points lie 0.19 Å⁻¹ apart. The least direct gap lies at a point near k = (1, 0.09, 0). Here k is in the reciprocal axes of the conventional cell.", "Its band edges weren't searched for again with spin–orbit coupling, so its gap with that may be too wide."]}, "run_times": {"relaxation_and_ground_state": ["r²SCAN single point (30 atoms, 18 k-points, spin-polarised): 14 s on 16 vCPUs (AMD EPYC).", "r²SCAN single point (30 atoms, 12 k-points): 16 s on 4 vCPUs (AMD EPYC).", "r²SCAN relaxation, 2 runs (30 atoms): 17 s (72 k-points, 2 steps) and 24 s (18 k-points, 8 steps) on 16 vCPUs (AMD EPYC).", "r²SCAN single point with band energies, 3 runs (30 atoms, 18 k-points): from 12 s (bands at 17 k-points) to 17 s (bands at 53 k-points) on 16 vCPUs (AMD EPYC), summing to 42 s.", "r²SCAN+SOC single point with band energies (30 atoms, 12 k-points, bands at 12 k-points): 28 s on 16 vCPUs (AMD EPYC).", "Together these used 34 vCPU-minutes."]}}